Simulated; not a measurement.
{"formula": "SrPt2Al3", "space_group": "C2/m", "property": "optical response and colour of a metal", "method": {"name": "r²SCAN", "program": "dft", "known_error": "In our tests on 21 metals, its reflectance near 633 nm missed the measured one by 4 percentage points in the median, but by 19 to 28 in copper, TiN and AuAl₂, and in an earlier test by 38 in VN."}, "notes": ["The spectrum is that of independent particles, without local fields or spin–orbit coupling. The free electrons' damping isn't calculated, but taken as 0.1 eV. The transitions between bands are smeared by 0.1 eV, and their lifetimes, which would smooth peaks and dips, are left out.", "A reflectance is a flat surface's at normal incidence, and the colour is that of its mirror reflection in daylight. They and ε are means over polarisations. The film is free-standing and has that mean ε, and the sunlight is AM1.5G. The sphere is far smaller than the wavelength, and a value for a range is a mean over photon energy. The dip is the lowest clear local minimum from 390 to 750 nm, and its place is only rough.", "The lowest plasmon is taken as the first energy at which ε₁ rises through zero with an ε₂ under 2, or under 5 if that zero is sharp. The strongest peak of energy loss can lie far higher. Over 8 eV ε₁ often grazes zero, so the plasmon can be many eV wide, and another zero could have counted. Its energy hasn't been tested against measurement."], "structure": {"cell": {"a": 16.612, "b": 4.235, "c": 10.231, "beta": 107.34}, "sites": [["Sr", "2a", 0, 0, 0], ["Sr", "4i", 0.1591, 0, 0.7095], ["Pt", "4i", 0.1949, 0, 0.1308], ["Pt", "4i", 0.3611, 0, 0.5503], ["Pt", "4i", 0.4748, 0, 0.2277], ["Al", "2d", 0, 0.5, 0.5], ["Al", "4i", 0.0445, 0, 0.3587], ["Al", "4i", 0.215, 0, 0.3965], ["Al", "4i", 0.3242, 0, 0.0305], ["Al", "4i", 0.3689, 0, 0.792]], "relaxed_in": "r²SCAN", "starting_structure": "a calculated one from the Alexandria database"}, "values": {"unscreened_plasma_energy_of_free_electrons_eV": 3.92, "least_unscreened_plasma_energy_over_polarisations_eV": 2.45, "polarisation_of_plasmon_and_onset": "in the direction in which the crystal conducts best", "lowest_plasmon_eV": 14.77, "interband_onset_eV": null, "reflectance_percent": {"450 nm": 44, "550 nm": 66, "633 nm": 70, "650 nm": 71}, "permittivity_at_633_nm": {"ε1": -11, "ε2": 11}, "dip_in_reflectance": {"wavelength_nm": 400, "reflectance_percent": 33}, "interband_ε2": {"0.5 eV": 115, "0.75 eV": 69, "1 eV": 46, "1.25 eV": 32, "1.5 eV": 20, "2 eV": 11, "3 eV": 6.0, "5 eV": 5.7}, "plasmonic_quality_−ε1/ε2_at_633_nm": 0.99, "colour_CIELAB": {"L*": 85, "a*": -3, "b*": 19, "C*": 19}, "sunlight_absorbed_by_an_opaque_piece_percent": 32, "daylight_through_a_10_nm_film_percent": 40, "width_of_hyperbolic_range_eV": 0.0, "absorption_of_a_small_sphere_in_water_um2_per_um3": {"400 to 700 nm": 31, "700 to 1350 nm": 3.7}, "mean_interband_ε2_from_800_to_2500_nm": 51}, "ground_state": {"method": "r²SCAN", "program": "dft", "energy_above_hull_meV_per_atom": 43, "magnetic_order": "none"}, "notes_on_the_results": {"notes": ["The free electrons' plasma energy is 3.92 eV (5.2 along b, 3.6 at 15° from c and 2.4 at 32° from a). The plasmon is given for light polarised in the direction in which the crystal conducts best. That polarisation's ε₁ first rises through zero at 2.94 eV, but with an ε₂ of 5.7 that is too damped to count as a plasmon. The lowest zero that is sharp, or has little loss, is the plasmon at 14.77 eV.", "Up to 8 eV, the mean ε₂ of the transitions between bands has a local peak of 9.3 at 3.8 eV. For light polarised in the direction in which the crystal conducts best, the ε₂ of the transitions between bands is already over 1 at 0.3 eV, the lowest energy that is looked at, so no onset is given. A clear window, in which it stays under 1 just above the plasmon, is looked for only where the plasmon lies under 5 eV.", "At 633 nm, by axis, ε is −16 + 11i at 34° from c, −12 + 7.4i along b and −6.8 + 15i at 51° from a. Depending on the polarisation, the reflectance runs from 60 to 76%, a contrast of 16 points.", "Between 0.5 and 5 eV, a small sphere of it in water absorbs with its most prominent peak at 2.68 eV, where its cross-section for each volume is 47 μm² per μm³ and ε is −4.3 + 4.4i for the polarisation that absorbs most. By 5 eV that cross-section has risen further, to 82. The sphere's plasmon needs ε₁ near −3.5 and a small ε₂.", "From 6.82 eV to 8 eV, the highest that is looked at, ε₁ is negative for one polarisation and positive for another, and that is the widest of several such stretches. But to count as hyperbolic it has to be larger in size than ε₂ in both, and no such range is 0.05 eV wide. Within that stretch it comes nearest at 7.84 eV, where ε is −0.24 + 4.0i along b and 0.30 + 3.4i nearly perpendicular to the ab plane."]}, "run_times": {"this_property": ["r²SCAN single point with independent-particle optics (18 atoms, 200 k-points, 100-point k-mesh for the optics, 230 bands, k·p interpolation between the k-points): 74 s on 16 vCPUs (AMD EPYC)."]}}